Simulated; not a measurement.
{"formula": "CaAg3Ga2", "space_group": "Cmmm", "property": "plasma frequency and Fermi velocity", "method": {"name": "r²SCAN", "program": "The DFT code and BoltzTraP2 26.3.1", "known_error": "In our tests on 28 metals, its plasma frequencies missed the measured ones by 13% in the median and were mostly too high, most of all in the magnets Fe and FeSn, at 1.7 and 2.6 times the measured."}, "notes": ["BoltzTraP2 interpolated the bands from 1936 irreducible k-points. The sums over the Fermi surface are at 300 K, without spin–orbit coupling. The plasma frequency is Drude's, unscreened. All electrons are taken to have one mean free path λ, which isn't calculated. Correlations that make electrons heavier are left out."], "values": {"plasma_frequency_eV": 5.99, "rms_fermi_velocity_1e5_m_per_s": 8.77, "resistivity_times_mean_free_path_1e-16_ohm_m2": 13.2, "lowest_plasma_frequency_eV": 5.07, "highest_plasma_frequency_eV": 6.44, "resistivity_times_mean_free_path_along_best_axis_1e-16_ohm_m2": 11.2, "resistivity_times_mean_free_path_along_worst_axis_1e-16_ohm_m2": 17.4}, "structure": {"cell": {"a": 5.321, "b": 9.716, "c": 4.521}, "sites": [["Ca", "2a", 0, 0, 0], ["Ag", "2c", 0.5, 0, 0.5], ["Ag", "4i", 0, 0.3223, 0], ["Ga", "4f", 0.25, 0.25, 0.5]], "relaxed_in": "r²SCAN", "starting_structure": "a calculated one, made by putting other elements into a structure from the Materials Project or the Crystallography Open Database and relaxing it with the learned potential PET-OMat"}, "ground_state": {"method": "r²SCAN", "program": "dft", "energy_above_hull_meV_per_atom": 47, "magnetic_order": "none"}, "notes_on_the_results": {"notes": ["The plasma frequency is 6.44 eV along c, 6.37 along a and 5.07 along b, with a root mean square of 5.99. On their own k-mesh, these sums have 0.35 states per eV and atom at the Fermi level.", "The resistivity times λ is 11.2 × 10⁻¹⁶ Ω m² along c, 12.3 along a and 17.4 along b, with a harmonic mean of 13.2."]}, "run_times": {"this_property": ["r²SCAN single point with band energies (6 atoms, 420 k-points, bands at 117 k-points): 23 s on 4 vCPUs (AMD EPYC).", "r²SCAN single point with band energies, 7 runs (6 atoms, 420 k-points): from 11 s (bands at 320 k-points) to 17 s (bands at 968 k-points) on 16 vCPUs (AMD EPYC), summing to 1.7 min.", "BoltzTraP2, band interpolation and Boltzmann transport, 4 runs (6 atoms, 5 bands): from 12 s (117 irreducible k-points) to 28 s (1,936 irreducible k-points) on 4 vCPUs (Intel Xeon), summing to 74 s.", "Together these used 33 vCPU-minutes."]}}